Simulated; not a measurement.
{"formula": "Ag2MnCr2S6", "space_group": "C2/m", "property": "lattice thermal conductivity", "of": {"temperature_K": 300}, "method": {"name": "the phonons' Boltzmann equation with three-phonon, four-phonon and isotope scattering but none by spins, and wave-like tunnelling between branches, on forces from r²SCAN", "program": "The DFT code, phono3py 4.13 and FourPhonon 1.3, with our own scripts for the force constants", "known_error": "In our test of r²SCAN near 300 K on 44 crystals that are bonded in three dimensions, it lay typically 13% above single crystals' measured values and 50% above polycrystals', and one in ten was off by a factor of 2. None of those was a metal or a magnet, or held hydrogen."}, "notes": ["The crystal is taken as perfectly ordered, and any mixing of its elements on one kind of site, as in a solid solution, would usually lower the conductivity, and greatly if their masses differ widely.", "The conductivity is a mean over directions, for the perfect lattice as it is at 0 K, whether or not that survives to this temperature.", "The force constants were fitted to the forces in 64 randomly displaced supercells, with Born charges found by perturbation theory with PBEsol+U, on the crystal as relaxed in that, with a U of 2.8 eV on Cr and 3.9 eV on Mn.", "The forces are those of the antiferromagnetic state that was calculated, at 0 K. Heat that the spins carry is left out, and so is their scattering of phonons. That scattering would lower the lattice's part, above all where the spins are disordered. In our test at 300 K, MnF₂, MnO and MnTe, and NiO and Fe₂O₃ with a U, came out at 0.7 to 1.4 times their measured conductivities, but Cr₂O₃ at 3.4 times.", "The strongest bonds set the cubic forces' share, which says little of a loosely held atom.", "The carriers' medians are weighted by the heat that each mode carries, and that of the free path needn't be the product of the other two. These medians follow whichever modes still carry the heat, so more scattering can raise them.", "Branches are counted from the lowest at each wavevector.", "The phonons' mesh has 810 wavevectors, and a listed mode's share of the heat is that of all its equivalent wavevectors together. The modes nearest Γ also stand for the longer waves that the mesh misses, so their shares, and those of the lowest frequencies, depend on the mesh. The four-phonon rates are sampled at random, so the lifetime and share of a mode that is scattered mostly that way can be far off.", "Tunnelling between branches is in the conductivity, and is left out of the shares of the heat and of the medians.", "An element's sites are numbered in the order in which the structure lists them.", "The heat capacity and the diffusivity too are the vibrations' alone.", "Wavevectors q are in the reciprocal axes of the conventional cell.", "The remaining notes are on the crystal's structure and ground state.", "A non-collinear magnetic order, of which none was calculated, may be lower.", "r²SCAN can choose the wrong magnetic order, or give one to a crystal that really has none."], "caution": "Some of these results are doubtful; see the notes after them.", "structure": {"cell": {"a": 6.039, "b": 10.418, "c": 7.238, "beta": 98.15}, "sites": [["Ag", "4g", 0, 0.1524, 0], ["Mn", "2c", 0, 0, 0.5], ["Cr", "4h", 0, 0.3385, 0.5], ["S", "4i", 0.356, 0, 0.6825], ["S", "8j", 0.1337, 0.165, 0.3228]], "relaxed_in": "r²SCAN", "starting_structure": "a calculated one from the Alexandria database"}, "values": {"conductivity_W_per_m_K": 6.2, "conductivity_by_axis_W_per_m_K": {"a": 6.9, "b": 6.8, "c": 4.5}, "principal_conductivities_W_per_m_K": [4.2, 6.8, 7.5], "isotopically_pure_conductivity_W_per_m_K": 6.2, "conductivity_in_100_nm_grains_W_per_m_K": 5.0, "conductivity_by_axis_within_one_100_nm_grain_W_per_m_K": {"a": 5.9, "b": 5.7, "c": 3.3}, "frequency_below_which_heat_is_carried_in_100_nm_grains_cm-1": {"50%": 108, "90%": 197}, "percent_of_heat_by_the_lowest_three_branches_in_100_nm_grains": 7, "lattice_thermal_diffusivity_mm2_per_s": 3.4, "isochoric_heat_capacity_MJ_per_m3_K": 1.8, "heat_carriers": {"median_free_path_nm": 17, "median_speed_km_per_s": 2.9, "median_lifetime_ps": 5.8, "percent_of_heat_capacity_that_carries_half_the_heat": 5.2}, "frequency_below_which_heat_is_carried_cm-1": {"50%": 103, "90%": 191}, "percent_of_heat_by_frequency_cm-1": {"0 to 25": 9, "25 to 50": 7, "50 to 75": 9, "75 to 100": 22, "100 to 125": 18, "125 to 150": 11, "150 to 175": 9, "175 to 200": 6, "200 to 225": 4, "over 225": 4}, "percent_of_heat_by_branch": {"1": 9, "2": 1, "3": 1, "4": 2, "5": 15, "6": 18, "7 to 33": 53}, "modes_that_carry_the_most_heat": [{"branch": 1, "at": "q = (1/9, 1/5, 0)", "equivalent_wavevectors": 4, "frequency_cm-1": 13, "speed_km_per_s": 4.5, "lifetime_ps": 43, "percent_of_heat": 2.2}, {"branch": 1, "at": "q = (1/9, 0, 0)", "equivalent_wavevectors": 2, "frequency_cm-1": 12, "speed_km_per_s": 5.0, "lifetime_ps": 61, "percent_of_heat": 2.2}, {"branch": 1, "at": "q = (1/9, 1/5, −1/9)", "equivalent_wavevectors": 4, "frequency_cm-1": 20, "speed_km_per_s": 4.6, "lifetime_ps": 28, "percent_of_heat": 1.4}, {"branch": 1, "at": "q = (1/9, 2/5, 0)", "equivalent_wavevectors": 4, "frequency_cm-1": 21, "speed_km_per_s": 3.4, "lifetime_ps": 30, "percent_of_heat": 0.7}, {"branch": 1, "at": "q = (0, 1/5, 1/9)", "equivalent_wavevectors": 4, "frequency_cm-1": 19, "speed_km_per_s": 2.3, "lifetime_ps": 34, "percent_of_heat": 0.4}, {"branch": 3, "at": "q = (0, 1/5, 2/9)", "equivalent_wavevectors": 4, "frequency_cm-1": 30, "speed_km_per_s": 2.6, "lifetime_ps": 35, "percent_of_heat": 0.4}, {"branch": 7, "at": "q = (1/9, 2/5, 0)", "equivalent_wavevectors": 4, "frequency_cm-1": 94, "speed_km_per_s": 5.4, "lifetime_ps": 7.8, "percent_of_heat": 0.4}, {"branch": 7, "at": "q = (1/9, 2/5, 1/9)", "equivalent_wavevectors": 4, "frequency_cm-1": 95, "speed_km_per_s": 5.5, "lifetime_ps": 7.5, "percent_of_heat": 0.4}], "heat_capacity_weighted_anharmonic_linewidth_percent_of_frequency": 2.9, "that_linewidth_without_four_phonon_scattering_percent": 0.7, "cubic_forces_at_classical_thermal_displacements_percent_of_harmonic": 17, "four_phonon_percent_of_heat_carrying_phonons_scattering": 15, "tunnelling_percent_of_conductivity": 3}, "ground_state": {"method": "r²SCAN", "program": "dft", "energy_above_hull_meV_per_atom": 35, "magnetic_order": "antiferromagnetic"}, "notes_on_the_results": {"notes": ["The direction of the lowest principal value lies 18° from c.", "The conductivity would be 36% higher without four-phonon scattering, and 1% lower in the relaxation-time approximation. The rise without four-phonon scattering is more than those collisions' share suggests, partly since it rests on modes with little other scattering, which are sampled coarsely.", "Our own correction for the longest sound waves, which phono3py's mesh samples poorly, gives 3% of the conductivity.", "The grains' walls are taken to scatter every phonon. The conductivity in grains includes 0.22 W/(m K) of tunnelling, which was calculated again with the walls' scattering added to the modes' widths. The values by axis within one grain include tunnelling.", "Tunnelling isn't calculated again for the mean values without four-phonon scattering and with one isotope of each element, but is held at 0.21 W/(m K).", "By the fitted force constants, the lowest optical mode at Γ is 24 cm⁻¹, moving the atoms mostly along a, with 99% of its kinetic energy on Ag; and the lowest mode of the waves that double the cell, at q = (0, 0, 1/2), is 8 cm⁻¹, moving the atoms mostly along b, with 52% of its kinetic energy on S (34% on S2 and 17% on S1), 28% on Cr and 16% on Mn. Under 40 cm⁻¹ the fit can be off by tens of cm⁻¹, and can hide a weak instability. A mode can be low because its atoms are heavy, so these shares needn't show which atom is held most loosely.", "In its harmonic spectrum, by frozen waves, a mode at Γ or on the zone's boundary is too soft, beside the calculation's noise, to be sure of its frequency or that it's real.", "The remaining notes are on the crystal's structure and ground state.", "Without a U, the gap in r²SCAN of a compound with moments on an open d shell can be several times too narrow."]}, "run_times": {"this_property": ["Drawing of randomly displaced supercells: 2 s on 4 vCPUs (Intel Xeon).", "r²SCAN single point, 68 runs (spin-polarised): from 22 s (66 atoms, 3 k-points) to 2.2 min (110 atoms, 6 k-points) on 16 vCPUs (AMD EPYC), summing to 71 min.", "PBEsol+U single point, 12 runs (22 atoms, spin-polarised): from 10 s (12 k-points, light settings) to 48 s (32 k-points) on 4 vCPUs (AMD EPYC), summing to 5.7 min.", "PBEsol+U single point, 2 runs (22 atoms, spin-polarised): 24 s (108 k-points) and 26 s (96 k-points) on 16 vCPUs (AMD EPYC).", "PBEsol+U search for the lowest filling of the orbitals, 2 runs (22 atoms, 9 k-points, spin-polarised, light settings): 11 to 17 s each on 4 vCPUs (AMD EPYC).", "PBEsol+U relaxation (22 atoms, 42 k-points, spin-polarised, 6 steps): 26 s on 16 vCPUs (AMD EPYC).", "PBEsol+U single point with band energies, 4 runs (22 atoms, 108 k-points, spin-polarised): from 22 s (bands at 15 k-points) to 53 s (bands at 97 k-points) on 16 vCPUs (AMD EPYC), summing to 2.0 min.", "PBEsol+U DFPT permittivity and Born charges with their ground state (22 atoms, 108 k-points, further k-points of its own for the field's response, spin-polarised): 3.5 min on 16 vCPUs (AMD EPYC).", "phono3py and FourPhonon, phonon Boltzmann transport with three-phonon scattering and randomly sampled four-phonon processes, after a fit of force constants to given forces (11 atoms, 810 three-phonon q-points): 6.1 min on 16 vCPUs (AMD EPYC).", "Together these used 23 vCPU-hours."]}}